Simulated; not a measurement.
{"series": "Capture at the levels of La_Hf–Sc_Hf in monoclinic HfO₂", "what_changes": "the charge", "about": "These values are gathered from the members' own records, and the series may have further members that aren't given here. A pair of members is compared in the methods that have both. The methods disagree on it if two put it in opposite orders, each by more than any stated margin, and it's otherwise too close to tell if one is within that margin. Signs are counted likewise. A percentage is null where the mean size is within the margin. Agreement between methods doesn't show that they're right.", "quantities": [{"quantity": "the level above the valence band, in eV", "methods_and_checks": ["DFT, in supercells of 120 to 224 sites, with the screened hybrid HSE06, r²SCAN with 1/ε∞ of exact exchange (DD-r²SCAN), the middle-range hybrid HISS and plain r²SCAN. Each has its own band edges and its own curves, along the line between the two charges' minima. A small v is a vacancy. HSE06's levels passed their lab check, missing 55 measured ones, mostly in Si, Ge and GaN, by 0.13 eV on average (10% of the gap), while HISS's and r²SCAN's failed it. HSE06's differences within a host missed by 0.14 eV, nearly their own mean size, its only three in oxides were about 0.4 eV too shallow, and no gate oxide or silicon nitride was checked."], "members": [{"member": "(+1/0)", "note": "Its own record has further notes. It's outside the gap in r²SCAN.", "HSE06": 0.68, "DD-r²SCAN": 1.08, "HISS": 1.13, "r²SCAN": 0.0}, {"member": "(0/-1)", "note": "-1 is never the stable charge. Its own record has further notes.", "HSE06": 1.38, "DD-r²SCAN": 1.67, "HISS": 1.98, "r²SCAN": 0.39}, {"member": "(-1/-2)", "note": "-1 is never the stable charge. Its own record has further notes.", "HSE06": 1.31, "DD-r²SCAN": 1.76, "HISS": 1.76, "r²SCAN": 0.67}], "agreement": {"margin": 0.03, "all methods": {"on_each_member's_sign": {"disagree": 0}}, "DD-r²SCAN against HSE06": {"on_each_member's_sign": {"agree": 3, "disagree": 0}, "mean_difference": 0.38, "mean_absolute_difference_as_percent_of_the_mean_size": 33.8, "mean_absolute_difference_in_changes_between_members_as_percent_of_their_mean_size": 22.9}, "HISS against HSE06": {"on_each_member's_sign": {"agree": 3, "disagree": 0}, "on_each_pair's_order": {"agree": 3, "disagree": 0}, "mean_difference": 0.5, "mean_absolute_difference_as_percent_of_the_mean_size": 44.5, "mean_absolute_difference_in_changes_between_members_as_percent_of_their_mean_size": 21.4}, "r²SCAN against HSE06": {"on_each_member's_sign": {"disagree": 0}, "mean_difference": -0.77, "mean_absolute_difference_as_percent_of_the_mean_size": 68.5, "mean_absolute_difference_in_changes_between_members_as_percent_of_their_mean_size": 50.0}}}, {"quantity": "the mean of the two charges' relaxation energies, in eV", "methods_and_checks": ["DFT, in supercells of 120 to 224 sites, with the screened hybrid HSE06, r²SCAN with 1/ε∞ of exact exchange (DD-r²SCAN), the middle-range hybrid HISS and plain r²SCAN. Each has its own band edges and its own curves, along the line between the two charges' minima. A small v is a vacancy. These missed their lab check: 20 in HSE06, mostly in GaN, were too large by 0.17 eV on average (53% of their mean), as an offset and not a factor, though changes within a host were good to 28%."], "members": [{"member": "(+1/0)", "note": "Its own record has further notes. HSE06's, DD-r²SCAN's and r²SCAN's rest on an extended curve.", "HSE06": 1.33, "DD-r²SCAN": 1.41, "HISS": 1.52}, {"member": "(0/-1)", "note": "-1 is never the stable charge. Its own record has further notes. In HSE06 and r²SCAN the relaxation energy of La_Hf–Sc_Hf(0) is from a calculated point that the curves leave out, where the carrier has partly spread.", "HSE06": 3.15, "DD-r²SCAN": 3.27, "HISS": 3.68}, {"member": "(-1/-2)", "note": "-1 is never the stable charge. Its own record has further notes. r²SCAN's rests on an extended curve.", "HSE06": 1.33, "DD-r²SCAN": 1.41, "HISS": 1.52, "r²SCAN": 1.12}]}, {"quantity": "the classical barrier to capturing an electron, in eV, where the level is in the gap and the curves give one under 2.5", "methods_and_checks": ["DFT, in supercells of 120 to 224 sites, with the screened hybrid HSE06, r²SCAN with 1/ε∞ of exact exchange (DD-r²SCAN), the middle-range hybrid HISS and plain r²SCAN. Each has its own band edges and its own curves, along the line between the two charges' minima. A small v is a vacancy. These missed their lab check: half of 16 in HSE06 were 0.12 to 2.3 eV where the measured activation energy is under 0.09, so a high one doesn't show that the real capture is slow."], "members": [{"member": "(+1/0)", "note": "Its own record has further notes."}, {"member": "(0/-1)", "note": "-1 is never the stable charge. Its own record has further notes. DD-r²SCAN's and r²SCAN's rest on an extended curve.", "HSE06": 0.0, "DD-r²SCAN": 0.03, "HISS": 0.0, "r²SCAN": 0.01}, {"member": "(-1/-2)", "note": "-1 is never the stable charge. Its own record has further notes."}]}, {"quantity": "the classical barrier to capturing a hole, in eV, where the level is in the gap and the curves give one under 2.5", "methods_and_checks": ["DFT, in supercells of 120 to 224 sites, with the screened hybrid HSE06, r²SCAN with 1/ε∞ of exact exchange (DD-r²SCAN), the middle-range hybrid HISS and plain r²SCAN. Each has its own band edges and its own curves, along the line between the two charges' minima. A small v is a vacancy. These missed their lab check: half of 16 in HSE06 were 0.12 to 2.3 eV where the measured activation energy is under 0.09, so a high one doesn't show that the real capture is slow."], "members": [{"member": "(+1/0)", "note": "Its own record has further notes. HSE06's and DD-r²SCAN's rest on an extended curve.", "HSE06": 0.07, "DD-r²SCAN": 0.01, "HISS": 0.02}, {"member": "(0/-1)", "note": "-1 is never the stable charge. Its own record has further notes."}, {"member": "(-1/-2)", "note": "-1 is never the stable charge. Its own record has further notes. HSE06's, DD-r²SCAN's, HISS's and r²SCAN's rest on an extended curve.", "HSE06": 0.01, "DD-r²SCAN": 0.09, "HISS": 0.05, "r²SCAN": 0.02}]}]}